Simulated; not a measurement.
{"formula": "CHAgO2", "space_group": "Pccn", "property": "electric field gradients and quadrupole couplings", "method": {"name": "r²SCAN+rVV10", "program": "dft", "known_error": "In our tests on 74 crystals, 83 quadrupole couplings of various elements lay typically 10% from the measured ones, and within 25% four times in five, though small ones can be far off."}, "notes": ["The gradients are for atoms at rest. Vzz is the tensor's principal value of largest size. A coupling is the size of eQVzz/h, for the isotope's tabulated quadrupole moment Q (Stone, IAEA, INDC(NDS)-0833, 2021). A site's number counts its element's sites in the structure's order.", "Our tests had no ²H. Where water or a CH₃, NH₃ or NH₄ group turns, a measured coupling is an average, and can be far smaller.", "The remaining notes are on the crystal's structure and ground state.", "r²SCAN+rVV10 puts Cu's and Ag's filled d levels too high, so such a compound's gap is typically 0.8 to 1.5 eV too narrow, and can close."], "caution": "Some of these results are doubtful; see the notes after them.", "structure": {"cell": {"a": 6.695, "b": 10.389, "c": 6.544}, "sites": [["Ag", "8e", 0.1069, 0.1143, 0.0424], ["H", "8e", 0.1396, 0.6508, 0.0348], ["C", "8e", 0.098, 0.6185, 0.88], ["O", "8e", 0.0147, 0.1919, 0.7221], ["O", "8e", 0.1665, 0.5126, 0.8213]], "relaxed_in": "r²SCAN+rVV10", "starting_structure": "a calculated one from the Materials Cloud three-dimensional crystals database, as copied in the data set Massive Atomic Diversity"}, "values": {"sites": {"Ag": {"Vzz_1e21_V_per_m2": 13.6, "asymmetry": 0.27}, "H": {"Vzz_1e21_V_per_m2": 2.51, "asymmetry": 0.04, "isotope": "2H", "quadrupole_coupling_size_MHz": 0.174, "highest_NQR_line_MHz": 0.132}, "C": {"Vzz_1e21_V_per_m2": 4.12, "asymmetry": 0.5}, "O1": {"Vzz_1e21_V_per_m2": -9.59, "asymmetry": 0.8, "Vzz_axis": "at 88° to its shortest bond (to C)", "isotope": "17O", "quadrupole_coupling_size_MHz": 5.93, "highest_NQR_line_MHz": 1.62}, "O2": {"Vzz_1e21_V_per_m2": -10.6, "asymmetry": 0.71, "Vzz_axis": "at 87° to its shortest bond (to C)", "isotope": "17O", "quadrupole_coupling_size_MHz": 6.56, "highest_NQR_line_MHz": 1.82}}}, "ground_state": {"method": "r²SCAN+rVV10", "program": "dft", "energy_above_hull_meV_per_atom": 232, "magnetic_order": "none"}, "notes_on_the_results": {"notes": ["By Löwdin's projections, O1's p orbital along the axis of Vzz holds 1.79 electrons, and the two across it 1.53 each on average; O2's p orbital along the axis of Vzz holds 1.80 electrons, and the two across it 1.53 each on average. These counts move charge from anions to cations, so they compare only between sites with like neighbours, and to about 0.03 electron. In our tests such counts followed large changes of a gradient, but not always those of about 10%.", "Where the asymmetry is near 1, Vzz's sign and axis say little."]}, "run_times": {"this_property": ["r²SCAN+rVV10 single point with electric field gradients (40 atoms, 90 k-points): 20 s on 16 vCPUs (Intel Xeon).", "r²SCAN+rVV10 single point (40 atoms, 90 k-points): 21 s on 16 vCPUs (Intel Xeon).", "Together these used 11 vCPU-minutes."]}}